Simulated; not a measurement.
{"formula": "LiLa2PtO6", "space_group": "P2_1/c", "property": "orbital make-up of the electronic states", "method": {"name": "r²SCAN, with Löwdin's projections of the states", "program": "our DFT code", "known_error": "In our tests on 61 crystals, our DFT code and VASP agreed within 0.05 eV on a centre and 1 point on a share nine times in ten, but another choice of orbitals often changes a share by 10 to 60% of itself, and typically moves a centre by 0.1 eV, or by 0.3 for an early metal's d and 0.7 for a metal's p."}, "notes": ["Our DFT code projects the states on free atoms' orbitals, made orthogonal by Löwdin's method, and our own script averages over energy, so counts and shares are approximate.", "A shell's centre is the mean energy of the middle 80% of its filled states, over all its element's atoms, and its marks are the means around their 10% and 90% points. Its count includes its share of the bonds, so a formally empty shell has one too.", "What a shell has below the lowest energy that is counted, as in the 2s bands of N, O and F, is left out, so its count can be short.", "Energies are from the Fermi level, and states are counted down to −12 eV. A shell may have gaps between its marks, so its centre is a mean and needn't be a level. Weight in a distant band can pull a mark far out, and the centre too.", "Densities of states are of both spins, and are converged to about 5%, except beside narrow peaks and in dips. Those at the Fermi level are averaged over about 0.1 eV, so beside a steep edge they take in its tail.", "The rest of the states lies in shells that aren't named, such as most elements' outer s, or in no orbital, as between the atoms. Most metals' empty p shells aren't projected on, so their neighbours' counts and shares take in part of that weight.", "The d shell of La is wide enough to take in part of the neighbours' states, so its weight in the filled states and at the Fermi level can be too high.", "The f shell of La is empty in the free atom, so its count is mixed in from other states, and its weight in the filled states and at the Fermi level depends much on the projection.", "These states are calculated without spin–orbit coupling, which would split Pt 5d.", "The remaining notes are on the crystal's structure and ground state.", "Without a U, r²SCAN can turn an insulating oxide or halide with moments into a metal.", "The magnetic orders were compared without spin–orbit coupling, which is strong on Pt, and can change which is lowest.", "r²SCAN can give a metal moments that are too large, or that the real one lacks, and can choose the wrong order."], "caution": "The crystal's structure or ground state is in some doubt; see the notes after the results.", "values": {"filled_shells": {"La 5d": {"electrons_per_atom": 1.1, "centre_eV": -3.07, "lower_mark_eV": -5.7, "upper_mark_eV": -0.9}, "La 4f": {"electrons_per_atom": 0.2, "centre_eV": -2.11, "lower_mark_eV": -4.6, "upper_mark_eV": -0.6}, "Pt 5d": {"electrons_per_atom": 7.3, "centre_eV": -4.45, "lower_mark_eV": -6.1, "upper_mark_eV": -0.3}, "O 2p": {"electrons_per_atom": 4.8, "centre_eV": -2.62, "lower_mark_eV": -5.6, "upper_mark_eV": -0.8}}, "states_at_the_fermi_level_per_eV_per_atom": 0.35, "mean_states_per_eV_per_atom_in_ranges_from_the_fermi_level": {"−1.5 to 0 eV": 0.64, "−0.3 to 0 eV": 0.76, "0 to 0.3 eV": 0.31, "0 to 1.5 eV": 0.068}, "shares_at_the_fermi_level_percent": {"O 2p": 56, "Pt 5d": 35, "La 5d": 4, "La 4f": 1, "the rest": 3}, "states_at_the_fermi_level_per_eV_per_atom_of_its_element": {"La 5d": 0.071, "La 4f": 0.023, "Pt 5d": 1.22, "O 2p": 0.32}}, "structure": {"cell": {"a": 5.55, "b": 5.688, "c": 9.571, "beta": 125.03}, "sites": [["Li", "2a", 0, 0, 0], ["La", "4e", 0.2373, 0.0518, 0.7481], ["Pt", "2d", 0.5, 0, 0.5], ["O", "4e", 0.1667, 0.2002, 0.4554], ["O", "4e", 0.2636, 0.7152, 0.4586], ["O", "4e", 0.3331, 0.0187, 0.2543]], "relaxed_in": "r²SCAN", "starting_structure": "a calculated one from the Alexandria database"}, "ground_state": {"method": "r²SCAN", "program": "our DFT code", "energy_above_hull_meV_per_atom": 0, "magnetic_order": "ferromagnetic", "kind_of_order_is_decided_in_this_method": false}, "notes_on_the_results": {"notes": ["Within 1.5 eV of the Fermi level the density of states, per eV and atom and averaged over about 0.1 eV, is highest (1.16) at the lower end of that range. Within 1.5 eV of the Fermi level it is lowest (0.000) at the upper end of that range.", "The remaining notes are on the crystal's structure and ground state.", "The magnetic order is undecided, since the lowest states are too close to rank with confidence."]}, "run_times": {"this_property": ["Our DFT code, r²SCAN single point with density of states (20 atoms, 210 k-points, 1,296-point k-mesh for the density of states, spin-polarised): 6.0 min on 16 vCPUs (Intel Xeon)."]}}